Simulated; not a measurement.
{"formula": "Tl2Pu2TiS6", "space_group": "C2/m", "property": "relaxed structure and formation energy", "method": {"name": "r²SCAN+rVV10", "program": "dft", "known_error": "On compounds of Pa to Cm in our tests, with or without rVV10, it missed over 50 measured formation enthalpies by 0.07 to 0.08 eV per atom and 147 volumes by 2.2% on average."}, "notes": ["A learned potential took the relaxation's first steps, and DFT finished it. No distortion of lower symmetry was looked for, except any that an order of spins or orbitals brings, so the crystal may be unstable against one.", "The values with spin–orbit coupling rest on a further run, with no atom moved and the spins started along c. All the others leave it out. With Pa to Cm we haven't tested the coupling's effect on the formation energy against measurement, and it can differ much between functionals and between programs.", "The hull is built from a list of measured and predicted phases of these elements, in the same method. Most of those were relaxed by a learned potential and then loosely by DFT, which in a few left the potential's cell as it was.", "In our tests the cohesive energies of 22 transition metals missed by 0.4 eV per atom on average, and a compound carries its elements' errors in proportion.", "In our tests the cohesive energies of Th to Cm missed by up to 1 eV per atom.", "Without spin–orbit coupling, which lowers free atoms of Tl, Pb, Bi and Po, the cohesive energy is too high.", "The density takes Pu's mass number as 244.", "A label such as S1 counts that element's sites, in the structure's order.", "Our list of phases has no other structure of this formula, so none was compared.", "A partly filled 5f shell has several states in r²SCAN, and a calculation can end in one that is up to 0.1 eV per atom above the lowest, with another gap and another ranking of the magnetic orders.", "The moments on plutonium are the spins alone, without the orbital moment, which opposes the spin and is usually as large or larger. The real moments on plutonium, and their order, may be quite different, or they may vanish. With five 5f electrons plutonium's real moment is about 1 μB at most, and with six it is zero, so a larger spin here doesn't mean a larger real moment.", "Plutonium has no stable isotope, so this crystal is radioactive.", "Its two gaps alone don't show whether spin–orbit coupling has inverted the bands.", "r²SCAN+rVV10 can choose the wrong magnetic order, or give one to a crystal that really has none."], "caution": "Some of these results are doubtful; see the notes after them.", "values": {"formation_energy_eV_per_atom": -1.474, "energy_above_hull_meV_per_atom": 53, "cohesive_energy_eV_per_atom": 4.7, "band_gap_eV": 0.15, "gap_is_direct": false, "least_direct_gap_eV": 0.41, "density_g_per_cm3": 6.53, "volume_Å3_per_atom": 26.3, "magnetic_order": "ferromagnetic", "kind_of_order_is_decided_in_this_method": false, "net_moment_μB_per_formula_unit": 10.0, "formation_energy_with_spin_orbit_eV_per_atom": -1.437, "band_gap_with_spin_orbit_eV": 0.12, "dimensions_of_bonding": 3, "is_polar": false, "nearest_neighbours_Å": {"Ti–S": 2.48, "Pu–S": 2.75, "Tl–S": 3.11}, "neighbours": {"Tl": "6 S (2 at 3.11, 2 at 3.15 and 2 at 3.27 Å)", "Pu": "6 S (2 at 2.75, 2 at 2.76 and 2 at 2.78 Å) [PuS₆ octahedron, angles 78 to 97°]", "Ti": "6 S at 2.48 Å [TiS₆ octahedron]", "S1": "1 Ti at 2.48 Å, 2 Pu at 2.78 Å and 2 Tl at 3.11 Å", "S2": "1 Ti at 2.48 Å, 2 Pu at 2.75 and 2.76 Å and 2 Tl at 3.15 and 3.27 Å"}, "shortest_distances_of_other_pairs_Å": {"Pu–Ti": 3.86, "Tl–Tl": 3.86, "Pu–Pu": 3.87}, "lowest_mixture_of_other_formulas": [{"formula": "Pu2S3", "space_group": "Pnma", "share_of_atoms": 0.455, "formation_energy_eV_per_atom": -2.157, "structure_is_by_analogy": true}, {"formula": "Tl4TiS4", "space_group": "P2_1/c", "share_of_atoms": 0.409, "formation_energy_eV_per_atom": -0.832, "structure_is_from": "the Materials Project"}, {"formula": "TiS2", "space_group": "P-3m1", "share_of_atoms": 0.136, "formation_energy_eV_per_atom": -1.515, "structure_is_from": "the Materials Project"}], "energy_above_that_mixture_meV_per_atom": 53}, "structure": {"cell": {"a": 6.824, "b": 11.583, "c": 7.678, "beta": 107.53}, "sites": [["Tl", "4g", 0, 0.1719, 0], ["Pu", "4h", 0, 0.3331, 0.5], ["Ti", "2c", 0, 0, 0.5], ["S", "4i", 0.231, 0, 0.3045], ["S", "8j", 0.219, 0.1505, 0.6937]], "relaxed_in": "r²SCAN+rVV10", "before_relaxation": {"source": "a calculated one from the Alexandria database", "space_group": "C2/m", "cell": {"a": 6.727, "b": 11.545, "c": 7.864, "beta": 106.9}, "sites": [["Tl", "4g", 0, 0.1708, 0], ["Pu", "4h", 0, 0.3336, 0.5], ["Ti", "2c", 0, 0, 0.5], ["S", "4i", 0.2399, 0, 0.3092], ["S", "8j", 0.2198, 0.1545, 0.6888]]}}, "notes_on_the_results": {"notes": ["Through its 6 S, Tl shares edges with 3 Tl, 4 Pu and 2 Ti, and corners with 4 Pu and 2 Ti. Through its 6 S, Pu shares edges with 4 Tl, 3 Pu and 3 Ti, and corners with 4 Tl. Through its 6 S, Ti shares edges with 4 Tl and 6 Pu, and corners with 4 Tl.", "The formation energy is relative to hcp Tl, distorted δ-Pu (not its usual form, antiferromagnetic in r²SCAN+rVV10, unlike the real metal), ω-Ti (lower in r²SCAN+rVV10 than its usual form) and orthorhombic S₈.", "The magnetic order is undecided, since the lowest states are too close to rank with confidence.", "The band gap is indirect, from the zone-boundary point k = (0, 0, 0.5) to the zone-boundary point k = (0, 1, 0). Both edges of the gap belong to the majority spin. The least direct gap within one spin lies at the zone-boundary point k = (0, 1, 0). r²SCAN puts the filled 5f levels of plutonium too high and the empty ones too low, so the real gap may be much wider than r²SCAN's. Here k is in the reciprocal axes of the conventional cell."]}, "run_times": {"relaxation_and_ground_state": ["The learned potential PET-OMat, first guess at the structure, which DFT may not use (11 atoms): 9 s on 4 vCPUs (AMD EPYC).", "r²SCAN+rVV10 single point (11 atoms, 32 k-points, spin-polarised): 1.8 min on 4 vCPUs (Intel Xeon).", "r²SCAN+rVV10 single point, 16 runs (spin-polarised): from 21 s (11 atoms, 63 k-points, light settings) to 3.1 min (44 atoms, 24 k-points, light settings) on 16 vCPUs, summing to 14 min.", "r²SCAN+rVV10 relaxation, 7 runs (spin-polarised): from 97 s (11 atoms, 192 k-points, 2 steps) to 20 min (44 atoms, 48 k-points, 6 steps) on 16 vCPUs (Intel Xeon), summing to 47 min.", "r²SCAN+rVV10 single point with band energies, 3 runs (11 atoms, spin-polarised): from 47 s (45 k-points, bands at 17 k-points) to 1.8 min (192 k-points, bands at 150 k-points) on 16 vCPUs (Intel Xeon), summing to 4.0 min.", "r²SCAN+rVV10+SOC single point with band energies, 2 runs (11 atoms, 45 k-points): 4.6 min (bands at 17 k-points) and 6.5 min (with a search for the band edges over many further k-points) on 16 vCPUs (Intel Xeon).", "Together these used 20 vCPU-hours."]}}